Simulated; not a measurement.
{"molecule": "GeH2(NH2)2", "what": "How diaminogermane ionises, takes up an electron and breaks into ions, in the gas", "formula": "H6GeN2", "ligands": {"NH2": "amido"}, "about": "Each species is calculated as one molecule in vacuum, in its lowest form found. Molecules are chosen to fill series, and some have never been made.", "series": ["The ions of MH2(NH2)2, in the gas", "The ions of Ge(NH2)2X2, in the gas", "The ions of GeH2X2, in the gas", "The ions of GeHₙ(NH2)2, in the gas", "The ions of GeH₄₋ₙ(NH2)ₙ, in the gas", "The ions of GeH2(NH2)ₙ, in the gas", "Ions by the loss of H from MH2(NH2)2, in the gas", "Ions by the loss of X from Ge(NH2)2X2, in the gas", "Ions by the loss of H from GeH2X2, in the gas", "Ions by the loss of H from GeH₄₋ₙ(NH2)ₙ, in the gas", "Ions by the loss of H from GeH2(NH2)ₙ, in the gas", "Ions by the loss of NH2 from MH2(NH2)2, in the gas", "Ions by the loss of NH2 from Ge(NH2)2X2, in the gas", "Ions by the loss of X from GeH2X2, in the gas", "Ions by the loss of NH2 from GeHₙ(NH2)2, in the gas", "Ions by the loss of NH2 from GeH₄₋ₙ(NH2)ₙ, in the gas"], "method": {"program": "PySCF 2.15.1, with density fitting. Our own code converges most of its orbitals, by direct minimisation, moves the atoms, and does some of its sums in a faster order.", "structures": "Relaxed in ωB97X-D3(BJ) and def2-TZVP (def2-SVP on C and H past 12 atoms), with core potentials beyond Kr, and with diffuse s and p functions for an anion. Differences of its forces gave the harmonic vibrations. Hirshfeld's charges and spins rest on spherical, spin-restricted Hartree–Fock atoms in their ground configurations, with fractional fillings.", "search": "A neutral's shapes, conformers and spins were searched with the learned potential OrbMol-v2, and then with DFT. Each ion was relaxed in its likely spins, first in def2-SVP, from the neutral's structure, from forms that the potential proposed and, with up to 8 atoms, from stretched and bent ones. It's the lowest form that any start reached, even if its bonds changed. Other isomers weren't searched for, and may lie lower.", "energies": "Differences of single points on those structures, with all electrons and scalar relativity (X2C), in x2c-TZVPPall with diffuse s, p and d functions (on H, x2c-TZVPall with a diffuse s). Each electronic state is the lowest found in ωB97X-D3(BJ), and the other methods start from it. Open shells are unrestricted, and so is a singlet where that was found to lower it. The main method is ωB97M-V, whose VV10 term is added after convergence, and B2GP-PLYP is a double hybrid. Each species has the spin that is lowest in ωB97M-V, unless all three other functionals put another lower. PBE0, and r²SCAN more so, tend to spread a hole or an extra electron too widely, which makes such ions too stable. An anion counts only if it holds its electron, in ωB97M-V and at its own structure, since the energy of one that doesn't depends on the basis.", "CCSD(T)": "On BHandHLYP's determinant of the same state, in x2c-QZVPPall with diffuse s to f functions (on H, x2c-TZVPPall with diffuse s and p). The empty orbitals are cut to the natural ones with fillings over about 10⁻⁴, and MP2 adds the rest. The valence is correlated, with the outer core of groups 1 to 12 and the filled d shell of groups 13 and 14. It isn't extrapolated to a complete basis.", "shared_terms": "Every method's value includes the same spin–orbit shift, from two-component X2C with Boettger's screening, in a split-valence basis, with 30% exact and 70% non-collinear Slater exchange, whose spin part is scaled where a transition metal's spin would otherwise change. In tests that scaling itself lowered a state by up to 0.14 eV (2% of an ionisation energy), and which states had it isn't recorded. The shift can also miss much of a degenerate level's lowering, which matters most in small radicals of heavy metals. Adiabatic values and thresholds are for 0 K, with the same unscaled zero-point energies. Vertical ones have none. An affinity is positive where the anion lies below the neutral.", "neutrals_whose_search_was_refined_in_PBE0-D3(BJ)_in_dft": ["GeH2(NH2)", "NH2"]}, "checks_against_measurements": ["On 58 measured vertical ionisation energies of main-group molecules (all closed-shell, and mostly halides, hydrides and organics), ωB97M-V is off by a mean of 0.14 eV (1.3%), which passes the limit of 3% that was set beforehand, as do its trends. It had no case like this one, so this counts as unchecked.", "On 34 measured adiabatic ionisation energies of main-group molecules (mostly small hydrides, halides and alkyls, and none of Ga, In, Sn or Zn), ωB97M-V is off by a mean of 0.16 eV (1.6%), which passes the limit of 3% that was set beforehand, as do its trends. It had no case like this one, so this counts as unchecked.", "On 16 measured thresholds of dissociative ionisation (of halomethanes, three hydrides and three carbonyls), ωB97M-V is off by a mean of 0.25 eV (2.1%), which passes the limit of 3% that was set beforehand, as do its trends. It had no case like this one, so this counts as unchecked.", "Vertical affinities and the other thresholds have no check of their own."], "check_of_the_search": "120 of these molecules, of up to 25 atoms, were drawn at random and calculated again from other starts, with twice the search. Of 63 main-group ones, 59 kept their ionisation energies and adiabatic affinity within 0.05 eV (about 0.5% of an ionisation energy), and in 1 a value changed by over 0.2 eV or only one search found the ion. Of 57 with a transition metal, 54 kept their ionisation energies and adiabatic affinity within 0.05 eV (about 0.5% of an ionisation energy), and in none a value changed by over 0.2 eV or only one search found the ion.", "check_in_a_second_code": "Psi4 1.11 repeated ωB97M-V's single points for 56 small molecules drawn at random, from its own first guess and with no search for the electronic state. Of 99 adiabatic ionisation energies and affinities, 88 agree within 0.02 eV (about 0.2% of an ionisation energy, or 1% of an affinity), and 9 differ by over 0.1 eV. In 8 of those Psi4's total energies are the higher, as they would be if it stopped in a higher state. The median difference is 0.3 meV. ", "ionisation": {"vertical_ionisation_energy": {"eV": {"ωB97M-V": 9.68, "PBE0-D3(BJ)": 9.32, "r²SCAN-D4": 9.1, "B2GP-PLYP-D3(BJ)": 9.58, "CCSD(T)": 9.75}, "agreement": "They agree on its sign, and span 0.65 eV (7% of ωB97M-V's).", "of_which_eV": {"spin–orbit": 0.0}}, "adiabatic_ionisation_energy": {"eV": {"ωB97M-V": 8.7, "PBE0-D3(BJ)": 8.46, "r²SCAN-D4": 8.32, "B2GP-PLYP-D3(BJ)": 8.64, "CCSD(T)": 8.78}, "agreement": "They agree on its sign, and span 0.46 eV (5% of ωB97M-V's).", "of_which_eV": {"zero-point": -0.01, "spin–orbit": 0.0}}, "the_ion's_relaxation_from_the_neutral's_structure_in_ωB97M-V_eV": -0.97, "the_orbital_that_is_emptied_in_ωB97M-V": {"percent_on": {"N 2p": 90, "H 1s": 7}, "rms_radius_Å": 1.8, "without_that_electron_it_is_a": "doublet"}}, "attachment": {"notes": ["At the neutral's structure, GeH2(NH2)2⁻ isn't bound in these calculations, so no vertical affinity is given.", "No form of GeH2(NH2)2⁻ was found that holds its electron and lies less than 1 eV above GeH2(NH2)2, in ωB97X-D3(BJ) and without zero-point energy."]}, "breaking": {"a_threshold_is": "The least energy that an electron has to bring, for two parts at rest in their lowest forms. An ion can appear later than that, since no barrier or rate of breaking is calculated, and attachment happens only at the molecule's resonances, which aren't calculated either. A negative threshold means that the step gives out energy. To break a bond into neutrals or an ion pair, an electron usually has to excite the molecule first, which can take several eV more than the energy given. Only the breaks that are listed were calculated, and another, such as one within a ligand or the loss of H2 or HX, may need less.", "breaks": [{"parts": [{"species": "GeH(NH2)2", "name": "diamidohydridogermanium", "spins": {"GeH(NH2)2": "doublet", "GeH(NH2)2⁺": "singlet", "GeH(NH2)2⁻": "singlet"}, "in_ωB97M-V_eV": {"adiabatic ionisation energy": 6.24, "adiabatic electron affinity": 1.44}}, {"species": "H", "name": "hydrogen atom", "spins": {"H": "doublet", "H⁺": "singlet", "H⁻": "singlet"}, "in_ωB97M-V_eV": {"adiabatic ionisation energy": 13.45, "adiabatic electron affinity": 0.76}}], "thresholds": [{"bond dissociation energy at 0 K": "GeH2(NH2)2 → GeH(NH2)2 + H", "eV": {"ωB97M-V": 3.42, "PBE0-D3(BJ)": 3.29, "r²SCAN-D4": 3.26, "B2GP-PLYP-D3(BJ)": 3.38, "CCSD(T)": 3.51}, "agreement": "They agree on its sign, and span 0.25 eV (7% of ωB97M-V's).", "of_which_eV": {"zero-point": -0.26, "spin–orbit": 0.0}}, {"dissociative ionisation": "e⁻ + GeH2(NH2)2 → GeH(NH2)2⁺ + H + 2 e⁻", "eV": {"ωB97M-V": 9.66, "PBE0-D3(BJ)": 9.59, "r²SCAN-D4": 9.65, "B2GP-PLYP-D3(BJ)": 9.6, "CCSD(T)": 9.74}, "agreement": "They agree on its sign, and span 0.15 eV (2% of ωB97M-V's).", "of_which_eV": {"zero-point": -0.2, "spin–orbit": 0.0}, "dissociation_energy_of_GeH2(NH2)2⁺_into_these_in_ωB97M-V_eV": 0.96}, {"dissociative ionisation": "e⁻ + GeH2(NH2)2 → GeH(NH2)2 + H⁺ + 2 e⁻", "eV": {"ωB97M-V": 16.87, "PBE0-D3(BJ)": 16.92, "r²SCAN-D4": 16.87, "B2GP-PLYP-D3(BJ)": 16.96, "CCSD(T)": 17.11}, "agreement": "They agree on its sign, and span 0.24 eV (1% of ωB97M-V's).", "of_which_eV": {"zero-point": -0.26, "spin–orbit": 0.0}, "dissociation_energy_of_GeH2(NH2)2⁺_into_these_in_ωB97M-V_eV": 8.17}, {"dissociative attachment": "e⁻ + GeH2(NH2)2 → GeH(NH2)2⁻ + H", "eV": {"ωB97M-V": 1.97, "PBE0-D3(BJ)": 1.98, "r²SCAN-D4": 1.97, "B2GP-PLYP-D3(BJ)": 2.02, "CCSD(T)": 2.04}, "agreement": "They agree on its sign, and span 0.07 eV (4% of ωB97M-V's).", "of_which_eV": {"zero-point": -0.3, "spin–orbit": 0.0}}, {"dissociative attachment": "e⁻ + GeH2(NH2)2 → GeH(NH2)2 + H⁻", "eV": {"ωB97M-V": 2.65, "PBE0-D3(BJ)": 2.7, "r²SCAN-D4": 2.58, "B2GP-PLYP-D3(BJ)": 2.88, "CCSD(T)": 2.78}, "agreement": "They agree on its sign, and span 0.30 eV (11% of ωB97M-V's).", "of_which_eV": {"zero-point": -0.26, "spin–orbit": 0.0}}, {"ion pair": "e⁻ + GeH2(NH2)2 → GeH(NH2)2⁺ + H⁻ + e⁻", "eV": {"ωB97M-V": 8.9, "PBE0-D3(BJ)": 9.0, "r²SCAN-D4": 8.97, "B2GP-PLYP-D3(BJ)": 9.09, "CCSD(T)": 9.02}, "agreement": "They agree on its sign, and span 0.19 eV (2% of ωB97M-V's).", "of_which_eV": {"zero-point": -0.2, "spin–orbit": 0.0}}]}, {"parts": [{"species": "GeH2(NH2)", "name": "amidodihydridogermanium", "spins": {"GeH2(NH2)": "doublet", "GeH2(NH2)⁺": "singlet", "GeH2(NH2)⁻": "singlet"}, "in_ωB97M-V_eV": {"adiabatic ionisation energy": 6.81, "adiabatic electron affinity": 1.4}}, {"species": "NH2", "name": "amino radical", "spins": {"NH2": "doublet", "NH2⁺": "triplet", "NH2⁻": "singlet"}, "in_ωB97M-V_eV": {"adiabatic ionisation energy": 11.11, "adiabatic electron affinity": 0.67}}], "thresholds": [{"bond dissociation energy at 0 K": "GeH2(NH2)2 → GeH2(NH2) + NH2", "eV": {"ωB97M-V": 3.57, "PBE0-D3(BJ)": 3.45, "r²SCAN-D4": 3.32, "B2GP-PLYP-D3(BJ)": 3.58, "CCSD(T)": 3.64}, "agreement": "They agree on its sign, and span 0.32 eV (9% of ωB97M-V's).", "of_which_eV": {"zero-point": -0.24, "spin–orbit": 0.0}}, {"dissociative ionisation": "e⁻ + GeH2(NH2)2 → GeH2(NH2)⁺ + NH2 + 2 e⁻", "eV": {"ωB97M-V": 10.38, "PBE0-D3(BJ)": 10.34, "r²SCAN-D4": 10.29, "B2GP-PLYP-D3(BJ)": 10.36, "CCSD(T)": 10.45}, "agreement": "They agree on its sign, and span 0.16 eV (2% of ωB97M-V's).", "of_which_eV": {"zero-point": -0.18, "spin–orbit": 0.0}, "dissociation_energy_of_GeH2(NH2)2⁺_into_these_in_ωB97M-V_eV": 1.68}, {"dissociative ionisation": "e⁻ + GeH2(NH2)2 → GeH2(NH2) + NH2⁺ + 2 e⁻", "eV": {"ωB97M-V": 14.68, "PBE0-D3(BJ)": 14.55, "r²SCAN-D4": 14.4, "B2GP-PLYP-D3(BJ)": 14.67, "CCSD(T)": 14.77}, "agreement": "They agree on its sign, and span 0.37 eV (3% of ωB97M-V's).", "of_which_eV": {"zero-point": -0.3, "spin–orbit": 0.0}, "dissociation_energy_of_GeH2(NH2)2⁺_into_these_in_ωB97M-V_eV": 5.97}, {"dissociative attachment": "e⁻ + GeH2(NH2)2 → GeH2(NH2)⁻ + NH2", "eV": {"ωB97M-V": 2.16, "PBE0-D3(BJ)": 2.15, "r²SCAN-D4": 2.03, "B2GP-PLYP-D3(BJ)": 2.27, "CCSD(T)": 2.24}, "agreement": "They agree on its sign, and span 0.24 eV (11% of ωB97M-V's).", "of_which_eV": {"zero-point": -0.29, "spin–orbit": 0.0}}, {"dissociative attachment": "e⁻ + GeH2(NH2)2 → GeH2(NH2) + NH2⁻", "eV": {"ωB97M-V": 2.9, "PBE0-D3(BJ)": 2.91, "r²SCAN-D4": 2.79, "B2GP-PLYP-D3(BJ)": 2.94, "CCSD(T)": 2.92}, "agreement": "They agree on its sign, and span 0.15 eV (5% of ωB97M-V's).", "of_which_eV": {"zero-point": -0.25, "spin–orbit": 0.0}}, {"ion pair": "e⁻ + GeH2(NH2)2 → GeH2(NH2)⁺ + NH2⁻ + e⁻", "eV": {"ωB97M-V": 9.71, "PBE0-D3(BJ)": 9.8, "r²SCAN-D4": 9.76, "B2GP-PLYP-D3(BJ)": 9.72, "CCSD(T)": 9.72}, "agreement": "They agree on its sign, and span 0.09 eV (1% of ωB97M-V's).", "of_which_eV": {"zero-point": -0.19, "spin–orbit": 0.0}}]}], "notes": ["In ωB97M-V the lowest dissociative ionisation here is e⁻ + GeH2(NH2)2 → GeH(NH2)2⁺ + H + 2 e⁻, at 9.66 eV. It's the lowest in the other methods too.", "In ωB97M-V the lowest dissociative attachment here is e⁻ + GeH2(NH2)2 → GeH(NH2)2⁻ + H, at 1.97 eV. It's the lowest in the other methods too."]}, "structures": [{"species": "GeH2(NH2)2", "spin": "singlet", "starts_relaxed": {"by the learned potential": 32, "by DFT": 3}, "in_ωB97X-D3(BJ)": {"parts": [{"part": "Ge", "count": 1, "Hirshfeld_charge_e": 0.4}, {"part": "H", "count": 2, "distances_Å": {"Ge–H": 1.543}, "Hirshfeld_charge_e": -0.07}, {"part": "NH2", "count": 2, "distances_Å": {"Ge–N": 1.832}, "Hirshfeld_charge_e": -0.12}], "angles_degrees": {"H–Ge–H": [110], "H–Ge–N": [105, 116], "N–Ge–N": [104]}, "zero_point_energy_eV": 1.852, "atoms_Å": "Ge 0.000 0.000 0.000; H 0.340 1.084 -1.044; H -0.676 0.650 1.225; N 1.411 -0.951 0.678; H 1.961 -0.481 1.383; H 2.022 -1.362 -0.013; N -0.985 -1.251 -0.906; H -1.368 -1.991 -0.335; H -1.701 -0.888 -1.518"}}, {"species": "GeH2(NH2)2⁺", "spin": "doublet", "⟨S²⟩_in_ωB97M-V": 0.76, "starts_relaxed": {"by the learned potential": 28, "by DFT": 3}, "in_ωB97X-D3(BJ)": {"parts": [{"part": "Ge", "count": 1, "Hirshfeld_charge_e": 0.58, "Hirshfeld_spin": 0.01}, {"part": "H", "count": 2, "distances_Å": {"Ge–H": 1.512}, "Hirshfeld_charge_e": 0.01, "Hirshfeld_spin": 0.0}, {"part": "NH2", "count": 2, "distances_Å": {"Ge–N": 1.862}, "Hirshfeld_charge_e": 0.2, "Hirshfeld_spin": 0.5}], "angles_degrees": {"H–Ge–H": [123], "H–Ge–N": [110], "N–Ge–N": [87]}, "zero_point_energy_eV": 1.842, "atoms_Å": "Ge 0.000 0.000 0.000; H 0.472 0.985 -1.045; H -0.672 0.428 1.285; N 1.334 -1.249 0.357; H 1.254 -1.910 1.123; H 1.973 -1.567 -0.364; N -0.950 -1.387 -0.797; H -1.448 -2.078 -0.246; H -0.725 -1.722 -1.727"}}], "run_times": ["search over shapes, conformers and spins, with the learned potential OrbMol-v2, 2 runs (8 to 9 atoms): 23 to 25 s each on 4 vCPUs (AMD EPYC).", "ωB97X-D3(BJ) relaxations of a neutral species, with its vibrations, and its single points in four functionals and with spin–orbit coupling, and its ions at that structure, its Hartree–Fock orbitals and its dipole in small fields, in PySCF, 5 runs (1 to 9 atoms): 6 to 432 s each on 4 vCPUs (AMD EPYC).", "CCSD(T) in a quadruple-zeta basis, in PySCF, 12 runs (6 to 9 atoms): 23 to 391 s each on 8 vCPUs (AMD EPYC, Intel Xeon).", "search over the ions' shapes, conformers and spins, with the learned potential OrbMol-v2, 4 runs (3 to 9 atoms): 16 to 40 s each on 4 vCPUs (AMD EPYC).", "ωB97X-D3(BJ) relaxations of a cation, with its vibrations, and its single points in four functionals and with spin–orbit coupling, in PySCF, 5 runs (1 to 9 atoms): 4 to 409 s each on 4 vCPUs (AMD EPYC).", "ωB97X-D3(BJ) relaxations of an anion, in PySCF (9 atoms): 251 s on 4 vCPUs (AMD EPYC).", "ωB97X-D3(BJ) relaxations of an anion, with its vibrations, and its single points in four functionals and with spin–orbit coupling, in PySCF, 4 runs (1 to 8 atoms): 4 to 498 s each on 4 vCPUs (AMD EPYC).", "CCSD(T) in a quadruple-zeta basis, in PySCF, 6 runs (1 to 3 atoms): 4 to 10 s each on 4 vCPUs (AMD EPYC)."]}